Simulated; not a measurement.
{"formula": "AgAu3Sn2", "space_group": "Cmcm", "property": "electric field gradients and quadrupole couplings", "method": {"name": "r²SCAN", "program": "dft", "known_error": "These runs use's own PAW data, which differ from the ground state's."}, "notes": ["The gradients are for atoms at rest. Vzz is the tensor's principal value of largest size. A coupling is the size of eQVzz/h, for the isotope's tabulated quadrupole moment Q (Stone, IAEA, INDC(NDS)-0833, 2021). A site's number counts its element's sites in the structure's order.", "Spin–orbit coupling is left out, which can move the gradients at and beside Au and Sn. In our tests it moved some heavy elements' by next to nothing, and Bi's in Bi₂Se₃ by over half."], "caution": "Some of these results are doubtful; see the notes after them.", "values": {"sites": {"Ag": {"Vzz_1e21_V_per_m2": -3.87, "asymmetry": 0.92}, "Au1": {"Vzz_1e21_V_per_m2": -17.5, "asymmetry": 0.95, "Vzz_axis": "along c (towards a neighbouring Au)", "isotope": "197Au", "quadrupole_coupling_size_MHz": 232, "highest_NQR_line_MHz": 132}, "Au2": {"Vzz_1e21_V_per_m2": -17.2, "asymmetry": 0.05, "Vzz_axis": "along c (towards a neighbouring Au)", "isotope": "197Au", "quadrupole_coupling_size_MHz": 227, "highest_NQR_line_MHz": 114}, "Sn": {"Vzz_1e21_V_per_m2": null}}}, "structure": {"cell": {"a": 13.037, "b": 7.216, "c": 5.617}, "sites": [["Ag", "4c", 0, 0.3552, 0.25], ["Au", "4a", 0, 0, 0], ["Au", "8e", 0.3286, 0, 0], ["Sn", "8g", 0.1618, 0.8342, 0.25]], "relaxed_in": "r²SCAN", "starting_structure": "a calculated one from the Alexandria database"}, "ground_state": {"method": "r²SCAN", "program": "dft", "energy_above_hull_meV_per_atom": 51, "magnetic_order": "none"}, "notes_on_the_results": {"notes": ["In 10²¹ V/m², Vzz comes out as −2.18 (asymmetry 0.82) at Sn. That isn't given as a value, since it changes much with the k-points.", "At Au1, a coarser mesh of k-points changes the gradient by 5%.", "By Löwdin's projections in the DFT code, Au1's d orbitals hold 9.67 electrons, and dxy + dx²−y² − (dxz + dyz)/2 − dz² is +0.02, with z along the axis of Vzz; Au2's d orbitals hold 9.66 electrons, and dxy + dx²−y² − (dxz + dyz)/2 − dz² is +0.01, with z along the axis of Vzz. These counts move charge from anions to cations, so they compare only between sites with like neighbours, and to about 0.03 electron. A positive imbalance makes Vzz more positive, but uneven p orbitals, which aren't counted, often outweigh it.", "The gradient at Au1 and Au2 is less sure than the known error says. Those of linear gold(I) were 11 to 38% too small, and those of square-planar gold(III) up to 1.9 mm/s off, most of all where the measured one is near zero.", "At Ag, a coarser mesh of k-points may change the gradient by up to a quarter, or by 0.04 × 10²¹ V/m² where it is small.", "Where the asymmetry is near 1, Vzz's sign and axis say little."]}, "run_times": {"this_property": ["r²SCAN single point with electric field gradients (12 atoms, 720 k-points): 78 s on 4 vCPUs (Intel Xeon).", "r²SCAN single point with electric field gradients on a coarser k-mesh as a check (12 atoms, 360 k-points): 74 s on 4 vCPUs (Intel Xeon).", "r²SCAN single point (12 atoms, 360 k-points): 29 s on 16 vCPUs (Intel Xeon).", "Together these used 18 vCPU-minutes."]}}